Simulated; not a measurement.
{"property": "migration barrier of a dopant or an impurity", "host": "GaAs", "host_structure": "zinc-blende", "guest": "Cl", "defect": "interstitial Cl", "charge": -1, "unpaired_electrons": 0, "choice_of_charge": "A rough first look in r²SCAN tried the charges +1 and −1. This one was taken as the lowest of those over part of the gap. It needn't be the stable one at a given Fermi level.", "definition": "The highest point of the lowest path that was found on which the guest can travel without end in at least one direction, counted from the defect's lowest form (a form is a relaxed local minimum), at a fixed charge and spin. As for diffusion in equilibrium, the path needn't pass through that form, though a guest that starts there has to get out of it first. The guest may take a host atom's site while that atom stays beside it (within 3.3 Å for the lowest form, unless the path has a lower one, and about 4.7 Å on the way, or 0.3 Å more in the larger cell). It leaves out the energy to form the defect, and any trapping at others.", "method": "Plane-wave PAW DFT in our DFT code, on the host's r²SCAN lattice, with the supercell fixed and all atoms free. Forms were relaxed from many starts and joined by climbing-image elastic bands, in r²SCAN at 420 eV, in 64 sites with 2×2×2 k-points. The search then went on from its low forms and hops in 216 sites with one mean-value k-point. In all it took 92 relaxations and 63 bands in r²SCAN. r²SCAN's barrier is from single points on the deciding structures, at 520 eV with 2×2×2 k-points. HSE06's adds to each of those the change from r²SCAN to HSE06 in the 64-site cell, where both relaxed the forms and the bands. HSE06 had no search of its own. The barrier has no spin polarisation. Single points at 420 eV, with the searches' k-points, then tested the lowest form and the highest saddle against r²SCAN's triplet and, if that lay under 2.5 eV above, against a start with opposite spins. Warnings about magnetism can come from those. A charged cell has a uniform background, and no correction, which would nearly cancel in a barrier. There is no zero-point, thermal, spin–orbit or added dispersion term.", "known_errors": "Against measured barriers of interstitials, r²SCAN missed 13 in covalent semiconductors, mostly silicon, by 0.11 eV on average (at worst 0.75 too low); 5 of H, Li and He in TiO₂, SnO₂ and In₂O₃ by 0.42 eV on average (at worst 1.15 too low); and 10 loosely measured ones, most in nitrides, by 0.43 eV on average (at worst 1.15 too low). HSE06 did about as well. None was of a halogen or in HfO₂, ZrO₂ or Al₂O₃, and a measured barrier can include trapping or be along a harder direction. The search can miss a lower form or path. A second one, with other random starts and twice the effort, moved 3 of 97 barriers by over 0.1 eV. VASP, on the same structures, came within 0.02 eV of 18 r²SCAN barriers of closed-shell defects in hosts with a gap, on average, and 0.11 at worst.", "migration_barrier_eV": {"r2SCAN": 0.84, "HSE06": 0.89}, "r2SCAN_barrier_is_for_travel": "in all three dimensions", "directions": {"about": "These are r²SCAN's as relaxed, and those by extent count from form A. Directions and planes are in the conventional cell, and stand for their equivalents, which together may span more dimensions than one path does. All but the lowest had a lighter search, and so are upper bounds.", "r2SCAN_barriers_by_extent_of_travel_eV": {"in all three dimensions": 0.83}}, "path": {"about": "Structures and energies here are r²SCAN's as relaxed, before the final single points, and energies count from form A. A letter stands for all of a form's copies by symmetry, and a hop may be taken either way. Up to five of the lowest forms are listed, with those on the path. Other atoms than those named may lie well off their sites.", "forms": {"A": {"r2SCAN_energy_eV": 0.0, "is": "Cl between the sites. Nearest to the guest are 4 Ga at 2.48 to 2.49 Å and 6 As at 2.98 Å."}, "B": {"r2SCAN_energy_eV": 0.38, "is": "Cl between the sites, with a displaced As atom 2.8 Å from it. Nearest to the guest are 1 Ga at 2.17 Å."}, "C": {"r2SCAN_energy_eV": 0.38, "is": "Cl between the sites, with a displaced As atom 2.8 Å from it. Nearest to the guest are 1 Ga at 2.16 Å."}, "D": {"r2SCAN_energy_eV": 0.64, "is": "Cl between the sites, with a displaced As atom 2.8 Å from it. Nearest to the guest are 1 Ga at 2.32 Å, 2 As at 2.79 to 2.81 Å and 2 Ga at 2.84 to 2.87 Å."}, "E": {"r2SCAN_energy_eV": 0.81, "is": "Cl between the sites. Nearest to the guest are 4 As at 2.71 Å and 6 Ga at 2.81 to 2.82 Å."}}, "hops": [{"hop": 1, "between": ["A", "B"], "largest_moves": "Cl by 1.7 Å and As by 1.5 Å", "r2SCAN_energies_along_it_eV": [0.0, 0.34, 0.83, 0.62, 0.44, 0.38], "is_the_highest": true}, {"hop": 2, "between": ["B", "B"], "largest_moves": "Cl by 1.2 Å", "r2SCAN_energies_along_it_eV": [0.38, 0.39, 0.39, 0.39, 0.38]}], "a_sequence_of_hops_that_repeats": [1, 2, 1], "at_the_highest_saddle": "Nearest to the guest are 1 Ga at 2.26 Å, 1 Ga at 2.57 Å and 2 Ga at 2.78 Å."}, "r2SCAN_as_relaxed_by_sites_in_the_supercell_eV": {"64": 0.92, "216": 0.83, "64, for the larger cell's form and saddle": 0.92}, "structures": {"about": "The cells are the host's r²SCAN ones. The atoms are those within 4.5 Å of the guest, in Å from it, as r²SCAN relaxed them. The saddle needn't lie beside the lowest form.", "space_group": "F-43m (216)", "conventional_cell_ang": [[5.667, 0.0, 0.0], [0.0, 5.667, 0.0], [0.0, 0.0, 5.667]], "supercell_ang": [[0.0, 0.0, 17.001], [17.001, 0.0, 0.0], [0.0, 17.001, 0.0]], "lowest_form": ["Cl 0.00 0.00 0.00", "Ga 1.43 1.43 -1.43", "Ga 1.43 -1.44 1.44", "Ga -1.44 -1.44 -1.43", "Ga -1.44 1.43 1.44", "As 0.00 0.00 -2.98", "As 0.00 2.98 0.00", "As 2.98 0.00 0.00", "As -2.98 0.00 0.00", "As 0.00 0.00 2.98", "As 0.00 -2.98 0.00"], "highest_saddle": ["Cl 0.00 0.00 0.00", "Ga -1.57 0.43 1.57", "Ga 1.68 1.00 -1.68", "Ga -1.26 -1.92 -1.56", "Ga 1.56 -1.92 1.26", "As 0.54 2.83 -0.54", "As -2.94 -0.71 -0.13", "As 0.13 -0.71 2.94", "As 0.20 -0.53 -3.05", "As 3.05 -0.53 -0.20", "As 0.16 -3.39 -0.16", "Ga -1.26 3.81 -1.65", "Ga 1.65 3.81 1.26", "As -2.65 2.30 2.65"]}, "warnings_in_any_run_including_those_set_aside": {"cutoff_below_recommended": "The cutoff of 420 eV is below the recommended 500 eV.", "neb_end_point": "The last end point has a residual force of 0.116 eV/Å, so the barrier from this end point is underestimated.", "lost_moment": "An atom or the cell lost its initial magnetic moment."}, "run_times": ["a first look at one charge, with several r²SCAN relaxations side by side, in our DFT code (65 atoms): 656 s on 16 vCPUs (AMD EPYC).", "a stretch of the search, which is many r²SCAN relaxations and elastic bands, in our DFT code, 6 runs (65 atoms): 2,185 to 6,686 s each on 16 vCPUs (AMD EPYC).", "r²SCAN single point, in our DFT code, 2 runs (65 atoms): 69 to 71 s each on 16 vCPUs (AMD EPYC).", "a stretch of the search, which is many r²SCAN relaxations and elastic bands, in our DFT code, 2 runs (217 atoms): 2,534 to 6,375 s each on 32 vCPUs (AMD EPYC).", "r²SCAN single point, at the higher cutoff and on the finer mesh, in our DFT code, 3 runs (217 atoms): 561 to 620 s each on 16 vCPUs (AMD EPYC).", "relaxations in r²SCAN and then in HSE06, in our DFT code (65 atoms): 332 s on 16 vCPUs (AMD EPYC).", "elastic bands in r²SCAN and then in HSE06, with their ends' relaxations, in our DFT code, 2 runs (65 atoms): 1,170 to 1,479 s each on 16 vCPUs (AMD EPYC).", "HSE06 single point, in our DFT code (65 atoms): 217 s on 16 vCPUs (AMD EPYC).", "r²SCAN single points that test a closed shell against spin-polarised states, in our DFT code (217 atoms): 595 s on 32 vCPUs (AMD EPYC).", "r²SCAN and HSE06 single points that test a closed shell against spin-polarised states, in our DFT code, 2 runs (65 atoms): 1,581 to 1,714 s each on 16 vCPUs (AMD EPYC)."]}